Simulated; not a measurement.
{"formula": "SrCa2LaCu", "space_group": "P4/mmm", "property": "Bader charges", "method": {"name": "r²SCAN, with Bader's analysis of the density", "program": "our DFT code", "known_error": "In our tests on over 100 crystals, our DFT code's and VASP's mean charges of an element differed by 0.01 e in the median, and by about 0.3 e at most, in perchlorates, where our DFT code's match a calculation with all the electrons."}, "notes": ["A Bader charge is not an oxidation state: in a salt it's usually smaller, and in an alloy it also counts how the atoms share the space.", "Our own script averages the atoms' charges, and gives any maximum of the density on a bond between two like atoms of a non-metal or metalloid to those atoms.", "Electrons between the atoms, as in an electride, count as an atom's unless the density has a maximum there."], "structure": {"cell": {"a": 5.885, "c": 5.581}, "sites": [["Sr", "1a", 0, 0, 0], ["Ca", "2e", 0, 0.5, 0.5], ["La", "1c", 0.5, 0.5, 0], ["Cu", "1d", 0.5, 0.5, 0.5]], "relaxed_in": "r²SCAN", "starting_structure": "a calculated one from the Alexandria database"}, "values": {"mean_charges_e": {"Sr": 0.72, "Ca": 1.13, "La": -0.28, "Cu": -2.71}, "mean_basin_volumes_Å3": {"Sr": 36.8, "Ca": 21.8, "La": 57.8, "Cu": 55.2}}, "ground_state": {"method": "r²SCAN", "program": "our DFT code", "energy_above_hull_meV_per_atom": 92, "magnetic_order": "none"}, "run_times": {"this_property": ["Our DFT code, r²SCAN single point with Bader charges (5 atoms, 432 k-points): 21 s on 4 vCPUs (Intel Xeon)."]}}